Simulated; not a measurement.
{"formula": "MgSeO3·2H2O", "space_group": "P2_1/c", "property": "Seebeck coefficient against doping and temperature", "of": {"carriers": "electrons"}, "method": {"name": "Boltzmann equation at a constant relaxation time, on r²SCAN's bands with spin–orbit coupling", "program": "The DFT code and BoltzTraP2 26.3.1", "known_error": "In our only tests with gaps over 1 eV in r²SCAN, on three oxides and TiCoSb, whose gaps reach 2.2 eV, it fell short of all 14 measured coefficients, typically by a third. Our checks add no k-points between the lines that a note describes, so a value can occasionally be off by several times what they show, above all where many bands cross near an edge, as in a supercell."}, "notes": ["Each mass is that of one parabolic band with as many electrons and the same conductivity or Seebeck coefficient.", "The values without an axis are for grains of all orientations side by side. In so low a symmetry the axes are the conductivity's principal ones, which are found anew at each doping and temperature.", "While one sign of carrier conducts, the coefficient depends on how the relaxation time changes with energy, and not on its length. The second set of values has scattering in proportion to the density of states, which in doped crystals missed measurements by more, nearly always falling short, and sometimes had the wrong sign.", "The highest power factor is sought among the dopings of 10¹⁷ to 10²¹ per cm³ that give the coefficient the carriers' own sign, and leave the Fermi level within 0.5 eV of the gap.", "Doping only moves the Fermi level in the static crystal's bands, which is crude at 10²¹ per cm³. Phonon drag and polarons are left out, and whether the crystal can be so doped or so heated isn't calculated.", "The remaining notes are on the crystal's structure and ground state.", "The gap in r²SCAN is typically 20 to 30% too narrow, by our tests."], "values": {"net_doping_per_cm3": [1e+18, 1e+19, 1e+20, 1e+21], "seebeck_coefficient_microvolt_per_K": {"300 K": [-602, -405, -216, -76], "600 K": [-697, -499, -303, -124], "900 K": [-741, -542, -345, -153]}, "seebeck_coefficient_with_scattering_by_density_of_states_microvolt_per_K": {"300 K": [-544, -347, -160, -34], "600 K": [-636, -438, -244, -76], "900 K": [-690, -492, -295, -114]}, "seebeck_coefficient_by_axis_microvolt_per_K": {"best conducting": {"300 K": [-603, -406, -216, -76], "600 K": [-696, -498, -302, -125], "900 K": [-740, -542, -345, -154]}, "second": {"300 K": [-593, -396, -206, -67], "600 K": [-688, -490, -295, -123], "900 K": [-740, -542, -345, -159]}, "third": {"300 K": [-615, -418, -229, -85], "600 K": [-709, -511, -315, -123], "900 K": [-742, -543, -345, -142]}}, "conductivity_over_relaxation_time_1e18_per_ohm_m_s": {"300 K": [0.013, 0.13, 1.3, 11], "600 K": [0.011, 0.11, 1.1, 9.2], "900 K": [0.0091, 0.091, 0.89, 7.8]}, "conductivity_over_relaxation_time_by_axis_1e18_per_ohm_m_s": {"best conducting": {"300 K": [0.023, 0.23, 2.2, 19], "600 K": [0.019, 0.19, 1.9, 16], "900 K": [0.016, 0.16, 1.6, 14]}, "second": {"300 K": [0.0097, 0.097, 0.92, 6.8], "600 K": [0.0075, 0.075, 0.73, 5.9], "900 K": [0.0061, 0.061, 0.6, 5.2]}, "third": {"300 K": [0.0064, 0.064, 0.64, 6.3], "600 K": [0.0061, 0.061, 0.6, 5.5], "900 K": [0.0052, 0.052, 0.51, 4.5]}}, "fermi_level_above_the_conduction_band_bottom_eV": {"300 K": [-0.12, -0.06, 0.01, 0.13], "600 K": [-0.29, -0.17, -0.05, 0.11], "900 K": [-0.5, -0.32, -0.14, 0.07]}, "conductivity_mass_in_electron_masses": {"300 K": [2.2, 2.2, 2.2, 2.6], "600 K": [2.6, 2.6, 2.6, 3.0], "900 K": [3.1, 3.1, 3.2, 3.6]}, "seebeck_mass_in_electron_masses": {"300 K": [2.3, 2.3, 2.4, 2.6], "600 K": [2.4, 2.4, 2.4, 2.4], "900 K": [2.3, 2.3, 2.2, 2.1]}, "highest_power_factor_over_relaxation_time_1e10_W_per_m_K2_s": {"300 K": 7.0, "600 K": 15, "900 K": 19}, "doping_at_that_power_factor_per_cm3": {"300 K": 4e+20, "600 K": 6e+20, "900 K": 7e+20}, "seebeck_coefficient_at_that_power_factor_microvolt_per_K": {"300 K": -127, "600 K": -163, "900 K": -181}, "gap_of_these_bands_eV": 5.33}, "structure": {"cell": {"a": 6.476, "b": 8.741, "c": 9.217, "beta": 125.24}, "sites": [["Mg", "4e", 0.1669, 0.1384, 0.0166], ["H", "4e", 0.0764, 0.1291, 0.6416], ["H", "4e", 0.298, 0.0688, 0.6294], ["H", "4e", 0.3137, -0.017, 0.2998], ["H", "4e", 0.435, 0.147, 0.3742], ["Se", "4e", 0.2336, 0.6538, 0.337], ["O", "4e", 0.0908, 0.6715, 0.7632], ["O", "4e", 0.136, 0.5942, 0.4652], ["O", "4e", 0.1607, 0.1422, 0.5818], ["O", "4e", 0.4116, 0.0645, 0.292], ["O", "4e", 0.4622, 0.2014, 0.0044]], "relaxed_in": "r²SCAN", "starting_structure": "a measured one from the Crystallography Open Database"}, "ground_state": {"method": "r²SCAN", "program": "dft", "energy_above_hull_meV_per_atom": 0, "magnetic_order": "none"}, "notes_on_the_results": {"notes": ["The bands have a gap of 5.33 eV, against a gap of 5.34 eV without spin–orbit coupling.", "Within 0.3 eV of their bottom, the conduction bands have minima at the zone-boundary point k = (0.5, 0, 0) (one valley) and at the zone-boundary point k = (0.5, 0.5, 0) (one valley, 0.13 eV higher). Here k is in the reciprocal axes of the conventional cell. Valleys with a barrier of under 15 meV between them count as one. Where two bands cross, the interpolation can make the crossing look like a valley.", "The sums count the calculated bands' states within 1.2 eV of the band edges, with BoltzTraP2's limit on the Fermi function's argument (fd._FD_XMAX) set to 60. For the second set, our script finds the mean squared velocity at each energy in bins of 0.005 meV, on up to eight randomly shifted k-meshes.", "BoltzTraP2 interpolated the bands from 364 k-points that symmetry leaves distinct, and misses further points near the edges by about 1 meV. The crystal's lattice planes lie up to 8.7 Å apart, so each k-point near a band edge was put on a line of 12 across the zone, at right angles to those planes. As a check, the sums were repeated with lines of half as many, and with a Fourier series that is smoother from one line to the next, each time with other random shifts. That changes the given tables of Seebeck coefficients and conductivities by 2% or less, with a coefficient's size taken as at least 86 μV/K and at most 500."]}, "run_times": {"this_property": ["r²SCAN+SOC single point with band energies, 2 runs (44 atoms, 24 k-points): 58 s (bands at 32 k-points) and 2.2 min (bands at 130 k-points) on 16 vCPUs (Intel Xeon).", "r²SCAN+SOC single point with band energies, 2 runs (44 atoms, 24 k-points, bands at 124 k-points): 1.9 to 3.7 min each on 16 vCPUs (Intel Xeon).", "BoltzTraP2, band interpolation and Boltzmann transport, 3 runs (44 atoms, 20 bands): from 17 s to 21 s (both of those: 364 irreducible k-points) on 4 vCPUs (AMD EPYC), summing to 57 s.", "BoltzTraP2, band interpolation and search for valleys (44 atoms, 20 bands, 122 irreducible k-points): 2 s on 4 vCPUs (AMD EPYC).", "Together these used 2.4 vCPU-hours."]}}